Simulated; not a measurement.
{"formula": "Rb2NaBiF6", "space_group": "Fm-3m", "property": "Seebeck coefficient against doping and temperature", "of": {"carriers": "electrons"}, "method": {"name": "Boltzmann equation at a constant relaxation time, on r²SCAN's bands with spin–orbit coupling", "program": "The DFT code and BoltzTraP2 26.3.1", "known_error": "In our only tests with gaps over 1 eV in r²SCAN, on three oxides and TiCoSb, whose gaps reach 2.2 eV, it fell short of all 14 measured coefficients, typically by a third."}, "notes": ["BoltzTraP2 interpolated the bands from 54 k-points that symmetry leaves distinct, and misses further points near the edges by about 1 meV.", "Each mass is that of one parabolic band with as many electrons and the same conductivity or Seebeck coefficient.", "While one sign of carrier conducts, the coefficient depends on how the relaxation time changes with energy, and not on its length. The second set of values has scattering in proportion to the density of states, which in doped crystals missed measurements by more, nearly always falling short, and sometimes had the wrong sign.", "The highest power factor is sought among the dopings of 10¹⁷ to 10²¹ per cm³ that give the coefficient the carriers' own sign, and leave the Fermi level within 0.5 eV of the gap.", "Doping only moves the Fermi level in the static crystal's bands, which is crude at 10²¹ per cm³. Phonon drag and polarons are left out, and whether the crystal can be so doped or so heated isn't calculated.", "The remaining notes are on the crystal's structure and ground state.", "Without spin–orbit coupling, the gap in r²SCAN of a compound of Pb, Bi or Po can be far wider than the real one, as it is in PbTe and Bi₂Te₃.", "With spin–orbit coupling a gap in r²SCAN is usually too narrow, so it needn't be nearer the real one than the gap without."], "values": {"net_doping_per_cm3": [1e+18, 1e+19, 1e+20, 1e+21], "seebeck_coefficient_microvolt_per_K": {"300 K": [-677, -479, -285, -118], "600 K": [-755, -557, -359, -165], "900 K": [-778, -580, -381, -180]}, "seebeck_coefficient_with_scattering_by_density_of_states_microvolt_per_K": {"300 K": [-610, -412, -221, -63], "600 K": [-700, -502, -305, -118], "900 K": [-740, -541, -343, -146]}, "conductivity_over_relaxation_time_1e18_per_ohm_m_s": {"300 K": [0.0063, 0.063, 0.62, 5.6], "600 K": [0.005, 0.05, 0.49, 4.4], "900 K": [0.0038, 0.038, 0.38, 3.4]}, "fermi_level_above_the_conduction_band_bottom_eV": {"300 K": [-0.14, -0.08, -0.02, 0.07], "600 K": [-0.34, -0.22, -0.1, 0.04], "900 K": [-0.56, -0.38, -0.2, -0.01]}, "conductivity_mass_in_electron_masses": {"300 K": [4.4, 4.5, 4.5, 5.0], "600 K": [5.7, 5.7, 5.7, 6.4], "900 K": [7.4, 7.4, 7.5, 8.3]}, "seebeck_mass_in_electron_masses": {"300 K": [4.1, 4.1, 4.2, 4.4], "600 K": [3.8, 3.8, 3.8, 3.5], "900 K": [3.0, 3.0, 3.0, 2.7]}, "highest_power_factor_over_relaxation_time_1e10_W_per_m_K2_s": {"300 K": 8.0, "600 K": 12, "900 K": 11}, "doping_at_that_power_factor_per_cm3": {"300 K": 7e+20, "600 K": 8e+20, "900 K": 8e+20}, "seebeck_coefficient_at_that_power_factor_microvolt_per_K": {"300 K": -140, "600 K": -184, "900 K": -197}, "gap_of_these_bands_eV": 4.46}, "structure": {"cell": {"a": 8.983}, "sites": [["Rb", "8c", 0.25, 0.25, 0.25], ["Na", "4a", 0, 0, 0], ["Bi", "4b", 0.5, 0.5, 0.5], ["F", "24e", 0.2496, 0, 0]], "relaxed_in": "r²SCAN", "starting_structure": "a measured one from the Crystallography Open Database"}, "ground_state": {"method": "r²SCAN", "program": "dft", "energy_above_hull_meV_per_atom": 16, "magnetic_order": "none"}, "notes_on_the_results": {"notes": ["The bands have a gap of 4.46 eV, against a gap of 5.53 eV without spin–orbit coupling.", "Within 0.3 eV of their bottom, the conduction bands have minima at Γ (one valley)."]}, "run_times": {"this_property": ["r²SCAN+SOC single point with band energies, 2 runs (10 atoms, 4×4×4 k-mesh): 6 s (bands at 16 k-points) and 14 s (bands at 78 k-points) on 16 vCPUs (AMD EPYC).", "BoltzTraP2, band interpolation and Boltzmann transport (10 atoms, 2 bands, 54 irreducible k-points): 3 s on 4 vCPUs (Intel Xeon).", "BoltzTraP2, band interpolation and search for valleys (10 atoms, 2 bands, 54 irreducible k-points): 2 s on 4 vCPUs (Intel Xeon).", "Together these used 5.7 vCPU-minutes."]}}